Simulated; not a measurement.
{"formula": "LaGaO3", "space_group": "R-3c", "property": "point defect", "of": {"defect": "Mg on Ga's site"}, "method": {"name": "HSE06 supercell at one k-point, with the atoms held where r²SCAN left them after a search in PBEsol, and corrected for its size", "program": "VASP 6.6.1, with our DFT code for the band gap and the permittivities, and pydefect 0.10.1 for the correction", "known_error": "Only two deep acceptors' levels were checked, which were 0.06 and 0.13 eV deeper than measured; it binds localised holes less deeply than our study in r²SCAN, by up to 2 eV in the widest gaps."}, "notes": ["Charges from +3 to −1 were calculated, in a supercell of 60 atoms whose images lie 9.5 Å apart. There, at one mean-value k-point, away from Γ, VASP relaxed twelve defect structures with PBEsol, and then, with r²SCAN, the best at each charge that the defect held. A relaxation stops, often at its first step in the second functional, once it is predicted to gain under 4 meV more in the first or 8 meV in the second, and that gain is counted. One that runs out of steps may have up to 50 meV left. The size correction (after Kumagai and Oba) uses a static permittivity of 25 to 42 by axis.", "This Mg has no valence electron left to give once the defect's charge is −1, so at +1 the further holes are on the host's atoms, some of which may have formed a new bond. Only the nearest neighbours are listed, so longer bonds may be left out.", "The remaining notes are on the crystal's structure and ground state.", "The gap in r²SCAN is typically 20 to 30% too narrow, by our tests."], "caution": "Some of these results are doubtful; see the notes after them.", "structure": {"cell": {"a": 5.531, "c": 13.351}, "sites": [["La", "6a", 0, 0, 0.25], ["Ga", "6b", 0, 0, 0], ["O", "18e", 0.4389, 0, 0.25]], "relaxed_in": "r²SCAN", "starting_structure": "a calculated one from the Materials Project"}, "values": {"host_band_gap_eV": 5.47, "stable_charges": null, "transition_levels": [{"charges": "+1/-1", "above_valence_band_eV": null, "below_conduction_band_eV": null}]}, "ground_state": {"method": "r²SCAN", "program": "our DFT code", "energy_above_hull_meV_per_atom": 0, "magnetic_order": "none"}, "notes_on_the_results": {"notes": ["VASP then ran HSE06 on three of the defect's structures and on the perfect cell, with the atoms held. Those are the states that were stable in r²SCAN or might become so, and the hybrid hasn't tested any other charge. The valence-band top is the perfect cell's highest level, moved by r²SCAN's step from its k-point to the true top, and the gap of 5.5 eV is HSE06's by our DFT code.", "As the Fermi level rises through the gap, the defect's charge seems to go from +1 to −1. (+1/−1) isn't settled: at a charge of 0, the study in r²SCAN, with self-interaction taken out, traps its hole, and the hybrid binds it less than that study does, and by under 0.6 eV if at all, on a structure from that study. Whatever that state's energy, the charges +1 and −1 cross 0.60 eV above the valence-band top and 4.87 eV below the conduction-band bottom, so the acceptor level is at least that deep. The charge of +1 may not be stable at all, since the state at a charge of 0 may lie lower.", "Counting from the valence-band top, the study from r²SCAN's energies, in the same gap, has (+1/0) unsettled at 0.40 eV; (0/−1) at 0.62 eV. That study's energy at a charge of 0 isn't plain r²SCAN's, whose self-interaction tends to spread a carrier. The trapped hole's energy is taken from its orbital, as calculated in the same structure without that carrier.", "At a charge of −1, it has 6 O at 2.03 Å, where Ga had 6 O at 1.98 Å. At a charge of +1, it has 6 O at 1.91 to 2.05 Å, where Ga had 6 O at 1.98 Å, and one O atom has moved 0.9 Å off its site.", "At a charge of +1, HSE06 leaves a force of 0.8 eV/Å, net of any in the perfect cell, on an atom, so that state might gain up to some tenths of an eV by relaxing. With self-interaction taken out, the study in r²SCAN traps a hole 0.62 eV from the valence-band top, at a charge of 0. Methods can differ by half an eV or more on such a carrier, even on one structure.", "Much of the conduction-band bottom lies on La, whose 4f levels r²SCAN misplaces, so the defect's levels are less sure than usual.", "These further numbers aren't settled. A state at a charge of 0 isn't counted, since a carrier is bound less than in r²SCAN with its self-interaction taken out. If it is counted, then by HSE06's own states, at +1, 0 and −1, the metastable (0/−1) lies 0.31 eV above the valence-band top.", "HSE06 often makes so wide a gap too narrow, by a few tenths of an eV or, in the widest, by over 2 eV, so levels may lie further from one edge or both than is given, and one just inside the true gap may be missed.", "Another form of this crystal is 1 meV per atom lower, so this one may be unstable to a distortion that this supercell can't hold."]}, "run_times": {"this_property": ["Our DFT code, r²SCAN single point (10 atoms, 80 k-points): 5 s on 4 vCPUs (AMD EPYC).", "Our DFT code, HSE06 single point with band energies (10 atoms, 50 k-points, bands at 1 k-point): 29 s on 16 vCPUs (AMD EPYC).", "Our DFT code, r²SCAN single point with band energies (10 atoms, 243 k-points, bands at 4 k-points): 6 s on 4 vCPUs (AMD EPYC).", "Our DFT code, r²SCAN DFPT Γ-point phonons, permittivity and Born charges with their ground state (10 atoms, 80 k-points, further k-points of its own for the field's response): 20 s on 16 vCPUs (AMD EPYC).", "pydefect, finite-size charge corrections, 22 runs: 2 to 3 s each on 4 vCPUs, summing to 51 s.", "Its runs, timed or not, include those on the perfect crystal, and the semilocal search for the defect's structures."]}}